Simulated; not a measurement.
{"formula": "Sr12Cu6In", "space_group": "Im-3", "property": "relaxed structure and formation energy", "method": {"name": "r²SCAN", "program": "dft", "known_error": "On alloys and other crystals with few anions or none in our tests, it missed measured formation enthalpies by 0.05 eV per atom and volumes by 1.5% on average. Its competing phases and elements may have used any of our builds. Put on one zero, their energies agreed within 0.13 meV per atom in nine of ten, but about one magnetic run in fifty ended in another state."}, "notes": ["A learned potential took the relaxation's first steps, and DFT finished it. No distortion of lower symmetry was looked for, except any that an order of spins or orbitals brings, so the crystal may be unstable against one.", "The hull is built from a list of measured and predicted phases of these elements, in the same method. Most of those were relaxed by a learned potential and then loosely by DFT, which in a few left the potential's cell as it was.", "In our tests the cohesive energies of 22 transition metals missed by 0.4 eV per atom on average, and a compound carries its elements' errors in proportion.", "The states at the Fermi level are averaged over about 0.1 eV.", "The formation energy is relative to fcc Sr (ferromagnetic in r²SCAN, unlike the real metal; the moments lower that metal by about 8 meV per Sr atom), fcc Cu and tetragonal In.", "Our list of phases has no other structure of this formula, so none was compared."], "structure": {"cell": {"a": 11.021}, "sites": [["Sr", "24g", 0, 0.1816, 0.3023], ["Cu", "12e", 0.1085, 0, 0.5], ["In", "2a", 0, 0, 0]], "relaxed_in": "r²SCAN", "before_relaxation": {"source": "a guess, made by putting other elements into a known structure and scaling its cell", "space_group": "Im-3", "cell": {"a": 11.011}, "sites": [["Sr", "24g", 0, 0.1815, 0.2953], ["Cu", "12e", 0.1213, 0, 0.5], ["In", "2a", 0, 0, 0]]}}, "values": {"formation_energy_eV_per_atom": -0.055, "energy_above_hull_meV_per_atom": 66, "cohesive_energy_eV_per_atom": 2.54, "band_gap_eV": 0.0, "states_at_fermi_level_per_eV_per_atom": 0.78, "unenhanced_sommerfeld_coefficient_mJ_per_K2_per_mol_of_atoms": 1.83, "density_g_per_cm3": 3.84, "volume_Å3_per_atom": 35.23, "magnetic_order": "none", "dimensions_of_bonding": 3, "is_polar": false, "nearest_neighbours_Å": {"Cu–Cu": 2.39, "Sr–Cu": 3.18, "Sr–In": 3.89}, "neighbours": {"Sr": "4 Cu (1 at 3.18, 2 at 3.19 and 1 at 4.11 Å), 1 In at 3.89 Å and 9 Sr (1 at 4.00, 4 at 4.11 and 4 at 4.13 Å)", "Cu": "1 Cu at 2.39 Å and 8 Sr (2 at 3.18, 4 at 3.19 and 2 at 4.11 Å)", "In": "12 Sr at 3.89 Å [icosahedron]"}, "lowest_mixture_of_other_formulas": [{"formula": "SrCu", "space_group": "P6_3/mmc", "share_of_atoms": 0.632, "formation_energy_eV_per_atom": -0.076, "structure_is_from": "the Materials Project"}, {"formula": "Sr28In11", "space_group": "Imm2", "share_of_atoms": 0.187, "formation_energy_eV_per_atom": -0.388, "structure_is_from": "the Materials Project"}, {"formula": "Sr", "share_of_atoms": 0.182}], "energy_above_that_mixture_meV_per_atom": 66}, "notes_on_the_results": {"notes": ["No lower state came from starting with parallel spins."]}, "run_times": {"relaxation_and_ground_state": ["The learned potential PET-MAD, first guess at the structure, which DFT may not use (19 atoms): 13 s on 4 vCPUs (Intel Xeon).", "r²SCAN single point, 2 runs (19 atoms): 16 s (4×4×4 k-mesh, light settings) and 65 s (3×3×3 k-mesh, spin-polarised) on 4 vCPUs (Intel Xeon).", "r²SCAN single point, 2 runs (19 atoms, 4×4×4 k-mesh, spin-polarised, light settings): 19 to 21 s each on 16 vCPUs (Intel Xeon).", "r²SCAN relaxation, 2 runs (19 atoms): 27 s (4×4×4 k-mesh, 5 steps) and 29 s (6×6×6 k-mesh, 2 steps) on 16 vCPUs (Intel Xeon).", "r²SCAN single point with band energies (19 atoms, 4×4×4 k-mesh, bands at 38 k-points): 45 s on 16 vCPUs (Intel Xeon).", "Together these used 44 vCPU-minutes."]}}